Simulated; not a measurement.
{"formula": "CeCuPH", "space_group": "P-3m1", "property": "orbital make-up of the electronic states", "method": {"name": "r²SCAN, with Löwdin's projections of the states", "program": "our DFT code", "known_error": "In our tests on 61 crystals, our DFT code and VASP agreed within 0.05 eV on a centre and 1 point on a share nine times in ten, but another choice of orbitals often changes a share by 10 to 60% of itself, and typically moves a centre by 0.1 eV, or by 0.3 for an early metal's d and 0.7 for a metal's p."}, "notes": ["Our DFT code projects the states on free atoms' orbitals, made orthogonal by Löwdin's method, and our own script averages over energy, so counts and shares are approximate.", "A shell's centre is the mean energy of the middle 80% of its filled states, over all its element's atoms, and its marks are the means around their 10% and 90% points. Its count includes its share of the bonds, so a formally empty shell has one too.", "Energies are from the Fermi level, and states are counted down to −12 eV, or −17 for Ce 5d and P 3p. A shell may have gaps between its marks, so its centre is a mean and needn't be a level. Weight in a distant band can pull a mark far out, and the centre too.", "Densities of states are of both spins, and are converged to about 5%, except beside narrow peaks and in dips. Those at the Fermi level are averaged over about 0.1 eV, so beside a steep edge they take in its tail.", "The rest of the states lies in shells that aren't named, such as most elements' outer s, or in no orbital, as between the atoms. Most metals' empty p shells aren't projected on, so their neighbours' counts and shares take in part of that weight.", "The d shell of Ce is wide enough to take in part of the neighbours' states, so its weight in the filled states and at the Fermi level can be too high.", "These states are calculated without spin–orbit coupling, which would split Ce 4f.", "The remaining notes are on the crystal's structure and ground state.", "r²SCAN leaves the 4f electron of trivalent Ce at the Fermi level, which can make an insulator a metal. A partly filled 4f shell has several states in r²SCAN, and a calculation can end in one that is up to 0.1 eV per atom above the lowest.", "r²SCAN can give a metal moments that are too large, or that the real one lacks, and can choose the wrong order."], "caution": "Some of these results are doubtful; see the notes after them.", "structure": {"cell": {"a": 4.021, "c": 8.714}, "sites": [["Ce", "1a", 0, 0, 0], ["Ce", "1b", 0, 0, 0.5], ["Cu", "2d", "1/3", "2/3", 0.2432], ["P", "2d", "1/3", "2/3", 0.7142], ["H", "2d", "1/3", "2/3", 0.0514]], "relaxed_in": "r²SCAN", "starting_structure": "a calculated one, made by putting other elements into a structure from the Materials Project or the Crystallography Open Database and relaxing it with the learned potential PET-OMat"}, "values": {"filled_shells": {"Ce 5d": {"electrons_per_atom": 2.1, "centre_eV": null, "lower_mark_eV": null, "upper_mark_eV": -1.3}, "Ce 4f": {"electrons_per_atom": 1.2, "centre_eV": -0.33, "lower_mark_eV": -2.4, "upper_mark_eV": 0.0}, "Cu 3d": {"electrons_per_atom": 9.7, "centre_eV": -3.61, "lower_mark_eV": -4.9, "upper_mark_eV": -2.1}, "P 3p": {"electrons_per_atom": 3.9, "centre_eV": -3.38, "lower_mark_eV": -5.5, "upper_mark_eV": -1.3}, "H 1s": {"electrons_per_atom": 1.2, "centre_eV": -5.11, "lower_mark_eV": -6.8, "upper_mark_eV": -1.8}}, "states_at_the_fermi_level_per_eV_per_atom": 0.29, "mean_states_per_eV_per_atom_in_ranges_from_the_fermi_level": {"−1.5 to 0 eV": 0.4, "−0.3 to 0 eV": 0.83, "0 to 0.3 eV": 0.1, "0 to 1.5 eV": 0.88}, "shares_at_the_fermi_level_percent": {"Ce 4f": 90, "Ce 5d": 4, "Cu 3d": 2, "P 3p": 2, "the rest": 1}, "states_at_the_fermi_level_per_eV_per_atom_of_its_element": {"Ce 5d": 0.051, "Ce 4f": 1.03, "Cu 3d": 0.026, "P 3p": 0.024, "H 1s": 0.003}}, "ground_state": {"method": "r²SCAN", "program": "our DFT code", "energy_above_hull_meV_per_atom": 0, "magnetic_order": "antiferromagnetic"}, "notes_on_the_results": {"notes": ["Part of Ce 5d lies far down, among the s bands, which pull its lower mark down to −8.6 eV, and can pull its centre too, which comes out at −3.59 eV, so neither is given as a value.", "Averaged over about 0.1 eV, the curve that gives the ranges' means has 0.658 at its own Fermi level, so the figures at the Fermi level depend much on how the states are smeared and sampled.", "Within 1.5 eV of the Fermi level the density of states, per eV and atom and averaged over about 0.1 eV, is highest (3.07) at the upper end of that range. Within 1.5 eV of the Fermi level it is lowest (0.016) at −0.40 eV."]}, "run_times": {"this_property": ["Our DFT code, r²SCAN single point with density of states (32 atoms, 135 k-points, 640-point k-mesh for the density of states, spin-polarised): 6.7 min on 16 vCPUs (Intel Xeon)."]}}